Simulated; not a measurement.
{"formula": "V2NiSi2", "space_group": "C2/m", "property": "plasma frequency and Fermi velocity", "method": {"name": "r²SCAN", "program": "The DFT code and BoltzTraP2 26.3.1", "known_error": "In our tests on 28 metals, its plasma frequencies missed the measured ones by 13% in the median and were mostly too high, most of all in the magnets Fe and FeSn, at 1.7 and 2.6 times the measured."}, "notes": ["BoltzTraP2 interpolated the bands from 1828 irreducible k-points. The sums over the Fermi surface are at 300 K, without spin–orbit coupling. The plasma frequency is Drude's, unscreened. All electrons are taken to have one mean free path λ, which isn't calculated. Correlations that make electrons heavier are left out.", "These are the figures of the magnetic order that is given, and can change much with that order."], "caution": "Some of these results are doubtful; see the notes after them.", "values": {"plasma_frequency_eV": 1.2, "rms_fermi_velocity_1e5_m_per_s": 1.66, "resistivity_times_mean_free_path_1e-16_ohm_m2": 60.7, "lowest_plasma_frequency_eV": 0.94, "highest_plasma_frequency_eV": 1.55, "resistivity_times_mean_free_path_along_best_axis_1e-16_ohm_m2": 38.9, "resistivity_times_mean_free_path_along_worst_axis_1e-16_ohm_m2": 92.6}, "structure": {"cell": {"a": 9.338, "b": 3.555, "c": 8.701, "beta": 117.98}, "sites": [["V", "4i", 0.0168, 0, 0.1787], ["V", "4i", 0.1903, 0, 0.5989], ["Ni", "4i", 0.2888, 0, 0.1445], ["Si", "4i", 0.3597, 0, 0.9305], ["Si", "4i", 0.4728, 0, 0.6183]], "relaxed_in": "r²SCAN", "starting_structure": "a calculated one from the Alexandria database"}, "ground_state": {"method": "r²SCAN", "program": "dft", "energy_above_hull_meV_per_atom": 86, "magnetic_order": "antiferromagnetic"}, "notes_on_the_results": {"notes": ["The plasma frequency is 1.55 eV at 14° from c, 1.02 at 14° from the normal to the bc plane and 0.94 along b, with a root mean square of 1.20. On their own k-mesh, these sums have 0.25 states per eV and atom at the Fermi level.", "The resistivity times λ is 38.9 × 10⁻¹⁶ Ω m² at 13° from c, 77.4 at 13° from the normal to the bc plane and 92.6 along b, with a harmonic mean of 60.7.", "In this method it has few carriers, whose number rests on a slight overlap of the bands, so these figures are only rough.", "The remaining notes are on the crystal's structure and ground state.", "Only some starts reach its moments, and DFT often gives such a metal moments that the real one lacks, so this one's may not be real."]}, "run_times": {"this_property": ["r²SCAN single point with band energies, 12 runs (20 atoms, 450 k-points, spin-polarised): from 35 s (bands at 96 k-points) to 2.3 min (bands at 366 k-points) on 16 vCPUs, summing to 16 min.", "BoltzTraP2, band interpolation and Boltzmann transport, 4 runs (20 atoms, 18 bands): from 4 s (96 irreducible k-points) to 18 s (1,828 irreducible k-points) on 4 vCPUs (AMD EPYC), summing to 32 s.", "Together these used 4.3 vCPU-hours."]}}